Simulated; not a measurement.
{"series": "Ions by the loss of I from AuIₙ, in the gas", "what_changes": "the number of I ligands, n", "about": "These values are gathered from the members' own records, and the series may have further members that aren't given here. A pair of members is compared in the methods that have both. The methods disagree on it if two put it in opposite orders, each by more than any stated margin, and it's otherwise too close to tell if one is within that margin. Signs are counted likewise. A percentage is null where the mean size is within the margin. Agreement between methods doesn't show that they're right.", "quantities": [{"quantity": "the threshold at 0 K of dissociative attachment, with the electron on what is lost, in eV", "methods_and_checks": ["A threshold is the least energy that an electron has to bring for the parts at rest, with no barrier or resonance calculated, and a negative one means that the step gives out energy. Single points in PySCF, in a triple-zeta basis with diffuse functions (quadruple zeta for CCSD(T)), on ωB97X-D3(BJ) structures, with a shared spin–orbit shift and, unless the value is vertical, zero-point energy. A member may never have been made. Each ion has the lowest form that any start reached. Other isomers weren't searched for, and may lie lower. Thresholds of attachment aren't checked against measurements."], "members": [{"member": "e⁻ + AuI → Au + I⁻", "ωB97M-V": -0.68, "PBE0-D3(BJ)": -0.63, "r²SCAN-D4": -0.56, "B2GP-PLYP-D3(BJ)": -0.6, "CCSD(T)": -0.63}, {"member": "e⁻ + AuI2 → AuI + I⁻", "note": "The spin–orbit shift, which is only rough for a transition metal's ions, is 0.41 eV for this value.", "ωB97M-V": -1.31, "PBE0-D3(BJ)": -0.91, "r²SCAN-D4": -0.68, "B2GP-PLYP-D3(BJ)": -0.95, "CCSD(T)": -1.17}], "agreement": {"margin": 0.05, "all methods": {"on_each_member's_sign": {"agree": 2, "disagree": 0}, "on_each_pair's_order": {"agree": 1, "disagree": 0}}, "PBE0-D3(BJ) against ωB97M-V": {"on_each_member's_sign": {"agree": 2, "disagree": 0}, "on_each_pair's_order": {"agree": 1, "disagree": 0}, "mean_difference": 0.225, "mean_absolute_difference_as_percent_of_the_mean_size": 22.6, "mean_absolute_difference_in_changes_between_members_as_percent_of_their_mean_size": 55.6}, "r²SCAN-D4 against ωB97M-V": {"on_each_member's_sign": {"agree": 2, "disagree": 0}, "on_each_pair's_order": {"agree": 1, "disagree": 0}, "mean_difference": 0.375, "mean_absolute_difference_as_percent_of_the_mean_size": 37.7, "mean_absolute_difference_in_changes_between_members_as_percent_of_their_mean_size": 81.0}, "B2GP-PLYP-D3(BJ) against ωB97M-V": {"on_each_member's_sign": {"agree": 2, "disagree": 0}, "on_each_pair's_order": {"agree": 1, "disagree": 0}, "mean_difference": 0.22, "mean_absolute_difference_as_percent_of_the_mean_size": 22.1, "mean_absolute_difference_in_changes_between_members_as_percent_of_their_mean_size": 44.4}, "CCSD(T) against ωB97M-V": {"on_each_member's_sign": {"agree": 2, "disagree": 0}, "on_each_pair's_order": {"agree": 1, "disagree": 0}, "mean_difference": 0.095, "mean_absolute_difference_as_percent_of_the_mean_size": 9.5, "mean_absolute_difference_in_changes_between_members_as_percent_of_their_mean_size": 14.3}}}, {"quantity": "the threshold at 0 K of dissociative ionisation, in eV", "methods_and_checks": ["A threshold is the least energy that an electron has to bring for the parts at rest, with no barrier or resonance calculated, and a negative one means that the step gives out energy. Single points in PySCF, in a triple-zeta basis with diffuse functions (quadruple zeta for CCSD(T)), on ωB97X-D3(BJ) structures, with a shared spin–orbit shift and, unless the value is vertical, zero-point energy. A member may never have been made. Each ion has the lowest form that any start reached. Other isomers weren't searched for, and may lie lower. The check that follows covers only the members that are marked as within it. On 16 measured thresholds of dissociative ionisation (of halomethanes, three hydrides and three carbonyls), ωB97M-V is off by a mean of 0.25 eV (2.1%), which passes the limit of 3% that was set beforehand, as do its trends."], "members": [{"member": "e⁻ + AuI → Au⁺ + I + 2 e⁻", "note": "The spin–orbit shift, which is only rough for a transition metal's ions, is 0.21 eV for this value.", "ωB97M-V": 11.15, "PBE0-D3(BJ)": 11.62, "r²SCAN-D4": 12.04, "B2GP-PLYP-D3(BJ)": 11.55, "CCSD(T)": 11.47}, {"member": "e⁻ + AuI2 → AuI⁺ + I + 2 e⁻", "ωB97M-V": 10.54, "PBE0-D3(BJ)": 11.08, "r²SCAN-D4": 11.37, "B2GP-PLYP-D3(BJ)": 10.99, "CCSD(T)": 10.81}], "agreement": {"margin": 0.05, "all methods": {"on_each_member's_sign": {"agree": 2, "disagree": 0}, "on_each_pair's_order": {"agree": 1, "disagree": 0}}, "PBE0-D3(BJ) against ωB97M-V": {"on_each_member's_sign": {"agree": 2, "disagree": 0}, "on_each_pair's_order": {"agree": 1, "disagree": 0}, "mean_difference": 0.505, "mean_absolute_difference_as_percent_of_the_mean_size": 4.7, "mean_absolute_difference_in_changes_between_members_as_percent_of_their_mean_size": 11.5}, "r²SCAN-D4 against ωB97M-V": {"on_each_member's_sign": {"agree": 2, "disagree": 0}, "on_each_pair's_order": {"agree": 1, "disagree": 0}, "mean_difference": 0.86, "mean_absolute_difference_as_percent_of_the_mean_size": 7.9, "mean_absolute_difference_in_changes_between_members_as_percent_of_their_mean_size": 9.8}, "B2GP-PLYP-D3(BJ) against ωB97M-V": {"on_each_member's_sign": {"agree": 2, "disagree": 0}, "on_each_pair's_order": {"agree": 1, "disagree": 0}, "mean_difference": 0.425, "mean_absolute_difference_as_percent_of_the_mean_size": 3.9, "mean_absolute_difference_in_changes_between_members_as_percent_of_their_mean_size": 8.2}, "CCSD(T) against ωB97M-V": {"on_each_member's_sign": {"agree": 2, "disagree": 0}, "on_each_pair's_order": {"agree": 1, "disagree": 0}, "mean_difference": 0.295, "mean_absolute_difference_as_percent_of_the_mean_size": 2.7, "mean_absolute_difference_in_changes_between_members_as_percent_of_their_mean_size": 8.2}}}, {"quantity": "the threshold at 0 K of dissociative attachment, with the electron on what remains, in eV", "methods_and_checks": ["A threshold is the least energy that an electron has to bring for the parts at rest, with no barrier or resonance calculated, and a negative one means that the step gives out energy. Single points in PySCF, in a triple-zeta basis with diffuse functions (quadruple zeta for CCSD(T)), on ωB97X-D3(BJ) structures, with a shared spin–orbit shift and, unless the value is vertical, zero-point energy. A member may never have been made. Each ion has the lowest form that any start reached. Other isomers weren't searched for, and may lie lower. Thresholds of attachment aren't checked against measurements."], "members": [{"member": "e⁻ + AuI → Au⁻ + I", "note": "The spin–orbit shift, which is only rough for a transition metal's ions, is 0.26 eV for this value.", "ωB97M-V": 0.37, "PBE0-D3(BJ)": 0.28, "r²SCAN-D4": 0.18, "B2GP-PLYP-D3(BJ)": 0.18, "CCSD(T)": 0.03}, {"member": "e⁻ + AuI2 → AuI⁻ + I", "ωB97M-V": -0.38, "PBE0-D3(BJ)": -0.01, "r²SCAN-D4": 0.11, "B2GP-PLYP-D3(BJ)": -0.1, "CCSD(T)": -0.32}], "agreement": {"margin": 0.05, "all methods": {"on_each_member's_sign": {"agree": 0, "disagree": 1, "too_close_to_tell": 1}, "on_each_pair's_order": {"agree": 1, "disagree": 0}}, "PBE0-D3(BJ) against ωB97M-V": {"on_each_member's_sign": {"agree": 1, "disagree": 0, "too_close_to_tell": 1}, "on_each_pair's_order": {"agree": 1, "disagree": 0}, "mean_difference": 0.14, "mean_absolute_difference_as_percent_of_the_mean_size": 61.3, "mean_absolute_difference_in_changes_between_members_as_percent_of_their_mean_size": 61.3}, "r²SCAN-D4 against ωB97M-V": {"on_each_member's_sign": {"agree": 1, "disagree": 1}, "on_each_pair's_order": {"agree": 1, "disagree": 0}, "mean_difference": 0.15, "mean_absolute_difference_as_percent_of_the_mean_size": 90.7, "mean_absolute_difference_in_changes_between_members_as_percent_of_their_mean_size": 90.7}, "B2GP-PLYP-D3(BJ) against ωB97M-V": {"on_each_member's_sign": {"agree": 2, "disagree": 0}, "on_each_pair's_order": {"agree": 1, "disagree": 0}, "mean_difference": 0.045, "mean_absolute_difference_as_percent_of_the_mean_size": 62.7, "mean_absolute_difference_in_changes_between_members_as_percent_of_their_mean_size": 62.7}, "CCSD(T) against ωB97M-V": {"on_each_member's_sign": {"agree": 1, "disagree": 0, "too_close_to_tell": 1}, "on_each_pair's_order": {"agree": 1, "disagree": 0}, "mean_difference": -0.14, "mean_absolute_difference_as_percent_of_the_mean_size": 53.3, "mean_absolute_difference_in_changes_between_members_as_percent_of_their_mean_size": 53.3}}}]}